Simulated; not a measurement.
{"material": "amorphous Ge₁₇In₁₂Te₇₁", "nominal_atomic_percent": {"Ge": 17.0, "In": 12.0, "Te": 71.0}, "how_its_cells_were_made": "A learned potential (a NEP) cooled 6 melts of about 100 atoms (starting temperature 1200 K) at 0.7 K/ps, under 0.3 GPa, and another, PET-MAD, annealed them. VASP, in r²SCAN+rVV10 without spin, then relaxed each glass's atoms and volume at 0 K. The melts were cooled under a load, which was chosen to bring six trial glasses near their measured densities. So fast a quench leaves more disorder than a real glass has, and the composition may really crystallise or unmix.", "cell": "Number 2 of 6. One cell's values scatter about the glass's.", "atoms_in_the_cell": {"Ge": 17, "In": 12, "Te": 71}, "structure": {"method": "A learned potential's quench, last relaxed in r²SCAN+rVV10 by our DFT code.", "cubic_cell_side_angstrom": 15.065, "positions_angstrom": {"Ge": [[8.82, 9.92, 5.26], [9.57, 4.04, 12.69], [14.56, 9.47, 13.53], [4.65, 2.62, 0.55], [8.33, 6.75, 8.05], [9.41, 8.58, 9.25], [6.29, 2.03, 12.85], [2.16, 1.63, 13.08], [3.3, 10.44, 11.07], [3.71, 10.78, 14.67], [4.33, 14.11, 14.67], [8.33, 1.43, 3.94], [10.36, 13.2, 4.93], [1.69, 3.64, 6.7], [1.79, 7.05, 12.28], [4.82, 13.18, 8.35], [7.11, 9.53, 3.44]], "In": [[10.82, 4.37, 1.7], [10.59, 7.71, 13.71], [4.86, 7.32, 10.03], [1.63, 12.93, 6.96], [4.48, 2.25, 4.47], [0.53, 12.28, 0.95], [7.63, 4.86, 5.42], [9.34, 11.64, 11.42], [1.39, 4.28, 2.85], [12.71, 1.07, 3.25], [14.14, 6.79, 6.28], [11.12, 14.45, 9.07]], "Te": [[2.73, 1.93, 8.39], [2.55, 12.9, 9.68], [11.35, 0.04, 11.81], [12.89, 11.47, 13.32], [6.61, 14.48, 9.69], [2.0, 12.78, 13.66], [7.22, 9.9, 14.62], [5.53, 3.48, 6.76], [13.71, 13.72, 4.34], [5.87, 12.02, 13.21], [1.58, 1.98, 4.6], [10.02, 5.03, 7.0], [10.08, 14.94, 2.75], [8.17, 2.44, 11.14], [5.08, 4.24, 13.59], [13.75, 4.37, 11.87], [6.76, 1.0, 0.2], [8.86, 12.69, 8.67], [13.5, 12.95, 8.67], [6.76, 7.49, 6.12], [1.27, 4.14, 13.57], [12.03, 10.77, 10.59], [13.18, 8.25, 1.77], [4.31, 4.37, 2.5], [7.01, 7.4, 1.75], [10.92, 2.73, 14.49], [6.08, 0.24, 3.32], [1.15, 6.74, 4.29], [1.84, 13.19, 3.2], [10.52, 7.18, 1.65], [3.97, 14.28, 6.16], [3.63, 9.32, 8.46], [4.33, 0.64, 11.68], [12.93, 13.05, 1.34], [11.19, 1.31, 6.98], [7.51, 11.66, 1.91], [11.13, 4.71, 10.59], [7.62, 9.44, 10.89], [9.05, 14.01, 12.89], [6.85, 5.43, 9.72], [14.6, 3.91, 0.8], [8.11, 3.86, 2.82], [11.5, 7.66, 10.66], [10.09, 10.46, 14.18], [11.44, 7.35, 5.57], [10.5, 10.94, 3.25], [13.79, 0.63, 0.68], [4.52, 9.52, 4.14], [7.65, 12.42, 4.97], [4.31, 8.08, 1.76], [14.45, 2.2, 10.29], [0.95, 9.46, 0.67], [2.51, 1.04, 0.61], [14.31, 4.2, 7.37], [4.28, 12.47, 1.86], [0.14, 0.27, 12.1], [0.69, 9.37, 11.16], [3.36, 5.6, 5.97], [12.69, 3.81, 3.73], [10.7, 10.45, 7.86], [3.29, 3.63, 10.57], [13.41, 7.12, 13.9], [8.46, 1.19, 6.54], [5.73, 10.85, 7.46], [14.95, 9.08, 7.75], [8.29, 6.1, 13.51], [4.31, 7.95, 12.74], [12.85, 9.67, 4.28], [1.1, 10.52, 5.68], [2.16, 6.07, 9.74], [14.57, 14.86, 6.91]]}}, "density": {"method": "The volume that VASP's r²SCAN+rVV10 gave after the learned potential's quench.", "known_error": "It was about 4% under the measured density in 32 chalcogenide glasses and films.", "g_per_cm3": 5.67}, "thermal_conductivity": {"method": "Calculated by the harmonic theory of Allen and Feldman, in r²SCAN+rVV10 without spin, by our plane-wave PAW DFT code. That relaxed the cell's atoms again at its volume, to 0.003 eV/Å, and found its force constants by perturbation theory, at 300 eV and Γ. They were interpolated to 4×4×4 wavevectors, with the long-ranged forces of the Born charges. A mode's diffusivity sums its couplings to the others by the heat flux, and we gave that sum's delta function a Gaussian's standard deviation of 0.29 meV, which is four spacings of the lower half of the modes. The modes have Bose–Einstein statistics, and the structure is frozen at every temperature. Anharmonicity, the long free paths of sound waves, any electrons' heat and a film's interfaces are left out.", "known_error": "It usually reads low, and it failed its check on changes. For about 35 chalcogenide glasses and films at room temperature, it gave a median of about 0.75 of the measured value, and 0.6 to 1.15 for eight in ten. Most bulk selenides read about 0.7, as did Ge₂Sb₂Te₅, the best-measured film, while one laboratory's films and two Te-rich glasses mostly read high. It followed the changes among bulk Ge–Ga–Se glasses, but among like tellurides it did worse than assuming none. Other temperatures are unchecked, and many such glasses soften or crystallise below 600 K.", "at_300_k_w_per_m_k": 0.134, "along_x_y_and_z_at_300_k_w_per_m_k": [0.14, 0.128, 0.133], "by_temperature_w_per_m_k": {"100 K": 0.126, "150 K": 0.13, "200 K": 0.132, "250 K": 0.133, "300 K": 0.134, "400 K": 0.134, "500 K": 0.134, "600 K": 0.135}}, "dielectric_response": {"method": "Perturbation theory in r²SCAN+rVV10 by our DFT code, on one shifted k-point, with the ions' part from the harmonic modes at Γ. One soft mode can dominate that part in a cell.", "known_error": "These weren't checked against measurements, and defect levels in a quenched cell's gap can inflate them. In 99 chalcogenide cells the electronic constant was a median 6% above that of a method in VASP, and the static one 9%. In this cell, the program warned that the k-points may be too few for this response.", "electronic_dielectric_constant": 16.8, "static_dielectric_constant": 31.3, "mean_born_charges_e": {"Ge": 2.24, "In": 2.91, "Te": -1.03}}, "run_times": ["r²SCAN+rVV10 relaxation, perturbation theory with a field and Allen–Feldman sums in our DFT code (100 atoms): 4,116 s on 16 vCPUs (Intel Xeon)."]}